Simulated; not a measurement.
{"formula": "SmRh3B", "space_group": "Pm-3m", "property": "surface energy and work function", "of": {"face": "(1 1 0)", "termination": "half a plane of Rh, with SmRhB at 1.49 Å beneath it as cut"}, "method": {"name": "r²SCAN on a slab", "program": "our DFT code", "known_error": "In our r²SCAN tests, work functions were 0.2 eV too low on average and up to 0.7 (37 faces of 16 crystals), and five elements' mean surface energies within 21% of measurement; compounds' are untested."}, "notes": ["The surface stress is rough: in our test on one face of a metal, it went from 0.8 to 1.9 N/m with the mesh and the thickness.", "The cut leaves half of one plane on each side, and a face that ends in a whole plane can have very different values.", "The cut breaks 24.0 Rh–Rh (2.97 Å), 24.0 Sm–Rh (2.97 Å) and 8.0 Rh–B (2.10 Å) bonds per nm², for the two new faces together.", "The slab is bare and stoichiometric. A learned potential (PET-OMat) chose its cut and starting positions, from which r²SCAN relaxed it. A reconstruction may have been missed, and no other thickness was tried.", "The remaining notes are on the crystal's structure and ground state.", "Sm is calculated as trivalent, with its 4f electrons held in the core, so their moment and levels are left out. Its PAW file is pslibrary's, regenerated with an added f projector that was set by agreement with VASP."], "caution": "Some of these results are doubtful; see the notes after them.", "values": {"surface_energy_J_per_m2": 2.13, "work_function_eV": 3.89, "tensile_surface_stress_averaged_over_directions_N_per_m": 2.0, "outer_atoms_move_out_from_slab_middle_A": {"Rh": -0.21}}, "structure": {"cell": {"a": 4.204}, "sites": [["Sm", "1a", 0, 0, 0], ["Rh", "3c", 0, 0.5, 0.5], ["B", "1b", 0.5, 0.5, 0.5]], "relaxed_in": "r²SCAN", "starting_structure": "a measured one from the Crystallography Open Database", "slab": {"atoms": 40, "thickness_A": 11.9, "surface_cell": {"a": 5.95, "b": 8.41, "gamma": 90.0}}}, "ground_state": {"method": "r²SCAN", "program": "our DFT code", "energy_above_hull_meV_per_atom": 0, "magnetic_order_without_4f_moments": "ferromagnetic", "kind_of_order_is_decided_in_this_method": false}, "notes_on_the_results": {"notes": ["The slab loses the crystal's weak moments, of up to 0.21 μB, so its energy is counted from the crystal without them. A run can lose moments even where they would lower its energy, so a slab with moments may be lower.", "Another cut of this face gives 2.18 J/m², as the mean of its two sides.", "The remaining notes are on the crystal's structure and ground state.", "The magnetic order is undecided, since the lowest states are too close to rank with confidence. DFT often gives a metal weak moments, outside its 4f shells, that the real one lacks, so this one's may not be real. In the real crystal, ordered 4f spins can induce such weak moments, and set their order."]}, "run_times": {"this_property": ["The learned potential PET-OMat, first guess at the structure, which DFT may not use (5 atoms): 7 s on 4 vCPUs (Intel Xeon).", "The learned potential PET-OMat, screening and relaxations of candidate slabs, 3 runs (at most 96 atoms): from 35 s (1 face) to 2.0 min (7 faces) on 16 vCPUs (AMD EPYC), summing to 3.2 min.", "Our DFT code, r²SCAN relaxation in a fixed cell, 6 runs (spin-polarised, cell with vacuum): from 26 s (15 atoms, 81 k-points, 5 steps) to 2.4 min (50 atoms, 28 k-points, 5 steps) on 16 vCPUs (AMD EPYC), summing to 9.1 min.", "Our DFT code, r²SCAN single point, 8 runs: from 20 s (10 atoms, 1,540 k-points) to 3.6 min (50 atoms, 60 k-points, spin-polarised, cell with vacuum) on 16 vCPUs (AMD EPYC), summing to 9.8 min.", "Our DFT code, r²SCAN single point, 3 runs (5 atoms, spin-polarised): from 32 s (2,704 k-points) to 90 s (2,860 k-points) on 4 vCPUs (AMD EPYC), summing to 3.4 min.", "Together these used 6.1 vCPU-hours.", "These runs were for 5 cuts of its faces together."]}}